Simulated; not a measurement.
{"formula": "MnV2O4", "space_group": "Fd-3m", "property": "relaxed structure and ground state", "method": {"name": "MS2", "program": "VASP 6.6.1", "in_general": "The crystal is relaxed with density functional theory in VASP, a plane-wave PAW code, using MS2, a meta-GGA functional, with spin. DFT starts from a learned potential's guess (PET-MAD or PET-OMat) where that lies near the starting structure, and from the starting structure too where the guess goes far. A few collinear magnetic orders are tried wherever a moment survives, and the relaxation keeps the starting symmetry unless such an order lowers it. All this is at 0 K, for perfectly ordered crystals, without zero-point energy, spin–orbit coupling, a Hubbard U or long-range dispersion forces. VASP gives the energies, forces and stresses, and our own optimiser moves the atoms and the cell, with the stress corrected for the finite cutoff. In our tests, runs on one structure settled in states up to 0.17 eV per atom apart, and volumes were up to 8% too small."}, "caution": "Some of these results are doubtful; see the notes after them.", "values": {"volume_Å3_per_atom": 10.9, "density_g_per_cm3": 4.81, "formation_energy_eV_per_atom": -2.337, "band_gap_eV": 0.73, "least_direct_gap_eV": 1.03, "magnetic_order": "ferrimagnetic", "net_spin_moment_μB_per_formula_unit": 3.0, "largest_atomic_spin_moment_μB": 3.85}, "structure": {"origin_choice": 2, "cell": {"a": 8.482}, "sites": [["Mn", "8a", 0.125, 0.125, 0.125], ["V", "16d", 0.5, 0.5, 0.5], ["O", "32e", 0.2619, 0.2619, 0.2619]], "relaxed_in": "MS2", "starting_structure": "a measured one from the Crystallography Open Database", "before_relaxation": {"space_group": "Fd-3m", "origin_choice": 2, "cell": {"a": 8.52}, "sites": [["Mn", "8a", 0.125, 0.125, 0.125], ["V", "16d", 0.5, 0.5, 0.5], ["O", "32e", 0.2633, 0.2633, 0.2633]]}}, "measured": ["Measured at an unlisted temperature: a = 8.520 Å (Comptes Rendus Hebdomadaires des Seances de l'Academie des Sciences 255, 2244, 1962; COD 9014940). The relaxed volume is 1.3% smaller. In the measured cell, the relaxed fractional coordinates put every atom within 0.03 Å of its measured place."], "notes_on_the_results": {"notes": ["Relaxed MnV₂O₄: space group Fd-3m, 14 atoms in the primitive cell, 10.90 Å³ per atom, 4.81 g/cm³", "Neighbours: Mn has 4 O at 2.01 Å [MnO₄ tetrahedron]. V has 6 O at 2.02 Å [VO₆ octahedron, angles 84 to 96°]. O has 1 Mn at 2.01 Å and 3 V at 2.02 Å. The shortest V–V distance is 3.00 Å, Mn–V 3.52 Å and Mn–Mn 3.67 Å.", "Formation energy: −2.337 eV per atom, from antiferromagnetic distorted δ-Mn (space group I4/mmm, not its usual form), bcc V (space group Im-3m) and O₂ molecules.", "Magnetism: undecided, since the states that were compared may fill their orbitals differently. The results here are for the one that ends lowest, which is ferrimagnetic, with a net moment of 3.00 μB per formula unit (μ₀M = 0.458 T). Spins are opposed in half of the V–V pairs at 3.00 Å and in 3/4 of the Mn–V pairs at 3.52 Å. The moments within atomic spheres, whose radii are about 0.4 of each atom's shortest bond and so grow with it, are Mn 3.85; V 1.51 and −1.42; O 0.02 μB.", "This is the lowest state found from 11 collinear starts. On the structure relaxed from parallel spins, rougher runs with fewer k-points give the states these energies in meV per Mn or V atom, by the share of pairs that are opposed: this order (half of V–V at 3.00 Å and 3/4 of Mn–V at 3.52 Å), −248; 7/12 of V–V at 3.00 Å and 3/8 of Mn–V at 3.52 Å, −236; half of V–V at 3.00 Å and half of Mn–V at 3.52 Å, −193; Mn opposed to V (none of V–V at 3.00 Å and all of Mn–V at 3.52 Å), −164; parallel, 0. With each relaxed and with the full k-points, this state lies 140 meV per Mn or V atom below parallel spins. The list leaves out further states, from −168 up. In the list, the states at −193, −164 and 0 are metals.", "Started afresh as the opposed orders were, parallel spins lie at −110 meV per Mn or V atom too, with another filling of the orbitals. So the differences from parallel spins in the list aren't couplings of the spins and aren't counted as such, and the order is in doubt.", "This order shifts atoms by up to 0.02 Å, which is averaged out in the structure above. Before that averaging, Mn has 4 O (3 at 2.00 and 1 at 2.04 Å).", "Band gap (MS2): 0.73 eV, from the top of the valence bands at X in the majority spin to the bottom of the conduction bands at a point near k = (0.66, 0.5, 0.34) in the other. The least direct gap within one spin is 1.03 eV, at a point near k = (0.59, 0.59, 0.3). Here k is in the reciprocal axes of the conventional cell."], "on_the_method": {"caveats": ["Started afresh as the opposed orders were, parallel spins lie at −110 meV per Mn or V atom too, with another filling of the orbitals. So the differences from parallel spins in the list aren't couplings of the spins and aren't counted as such, and the order is in doubt."]}}, "run_times": {"this_calculation": ["VASP, MS2 single point, 12 runs (14 atoms, spin-polarised, light settings): from 4.0 min (3×3×3 k-mesh) to 3.1 h (5×5×5 k-mesh) on 4 vCPUs (AMD EPYC), summing to 8.3 h.", "VASP, MS2 single point, 9 runs (spin-polarised): from 8.2 min (14 atoms, 5×5×5 k-mesh) to 1.8 h (28 atoms, 64 k-points, light settings) on 16 vCPUs (AMD EPYC), summing to 5.7 h.", "The learned potential PET-OMat, finite-difference Hessian to precondition DFT's relaxation, 6 runs: from 9 s to 13 s (both of those: 14 atoms) on 4 vCPUs, summing to 70 s.", "VASP, MS2 relaxation, 6 runs (14 atoms, spin-polarised): from 11 min (4×4×4 k-mesh, 3 steps) to 76 min (5×5×5 k-mesh, 4 steps) on 16 vCPUs, summing to 4.4 h.", "VASP, MS2 relaxation (28 atoms, 32 k-points, spin-polarised, 7 steps): 73 min on 32 vCPUs (AMD EPYC).", "VASP, MS2 single point with band energies (14 atoms, 5×5×5 k-mesh, bands at 164 k-points, spin-polarised): 27 min on 16 vCPUs (AMD EPYC).", "Together these used 241 vCPU-hours."]}}